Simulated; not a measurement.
{"formula": "Mn3Fe5", "space_group": "Pmm2", "property": "magnetic moments under pressure", "method": {"name": "r²SCAN, from cells of slightly less and more volume with the shape and atoms relaxed, at 0 K", "program": "dft", "known_error": "In our tests of r²SCAN on three strongly magnetic metals, the net moment's fall with pressure was within 12% of the measured one in two of them, but three times too small in YFe₂, and in 29 crystals whose d ln m/d ln V was 1 or more, another meta-GGA found no magnetic order in half, and typically differed by a factor of two in the rest."}, "notes": ["r²SCAN can give V, Cr or Mn moments that are too large, or that the real metal lacks, and may then make it far too soft. In one test, on ten metals in which a third or more of the atoms were of those elements and had at least 1 μB, three bulk moduli were 24 to 43% below the measured ones, and the rest within 18%.", "The remaining notes are on the crystal's structure and ground state.", "r²SCAN puts the magnetic metals Cr, Fe and Co too low in energy beside many of their compounds, so one that has been made can seem unstable, most of all where that element is among its competing phases.", "r²SCAN can give a metal moments that are too large, or that the real one lacks, and can choose the wrong order.", "r²SCAN's large moments on Mn made several metals' volumes over 5% too large in our tests."], "caution": "Some of these results are doubtful; see the notes after them.", "values": {"log_moment_slope_with_log_volume": 0.84, "hydrostatic_bulk_modulus_GPa": 108}, "structure": {"cell": {"a": 2.933, "b": 5.928, "c": 5.729}, "sites": [["Mn", "1a", 0, 0, 0], ["Mn", "2h", 0.5, 0.2523, 0.2463], ["Fe", "1a", 0, 0, 0.5155], ["Fe", "1b", 0, 0.5, 0.5081], ["Fe", "1b", 0, 0.5, 0.9871], ["Fe", "2h", 0.5, 0.2571, 0.7388]], "relaxed_in": "r²SCAN", "starting_structure": "a calculated one from the Alexandria database"}, "ground_state": {"method": "r²SCAN", "program": "dft", "energy_above_hull_meV_per_atom": 57, "magnetic_order": "antiferromagnetic"}, "notes_on_the_results": {"notes": ["With 2% less and more volume (steps of 0.02 in ln V), and the shape and atoms relaxed, in the same magnetic order, the pressure changes by +2.28 and −2.06 GPa, which is a bulk modulus of 108 GPa. Each 1% of volume changes a by 0.39%, b by 0.42% and c by 0.19%.", "The integral of the spin density's size, which is 3.13 μB per atom, changes by −1.72% when squeezed and by +1.64% when stretched, so d ln m/d ln V is 0.84.", "Its elastic constants didn't settle whether the structure is mechanically stable, and these results are for it with its symmetry kept."]}, "run_times": {"this_property": ["r²SCAN relaxation in a fixed cell, 8 runs (16 atoms, 432 k-points, spin-polarised): from 38 s to 2.2 min (both of those: 3 steps) on 16 vCPUs, summing to 11 min."]}}